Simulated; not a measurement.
{"formula": "LiCaBi", "space_group": "Pnma", "property": "shifts of the vibrations at Γ with pressure", "method": {"name": "harmonic modes at Γ, from force constants by displacements in r²SCAN+rVV10, in cells with 2% less and more volume, with the shape and atoms relaxed", "program": "The DFT code, with our own scripts for the modes and their slopes", "known_error": "In our tests on 14 insulators without moments, half of 62 measured slopes, all under 10 cm⁻¹ per GPa, were met within 0.4, and nine in ten within 1.1."}, "notes": ["A Grüneisen parameter is −d ln ν/d ln V, and a slope is that times the frequency over the bulk modulus, both at zero pressure and 0 K.", "In our tests, two codes' Grüneisen parameters differed by up to 0.15 for lines above 170 cm⁻¹, and mostly by up to 0.4 for those from 90 to 150, and none under 90 was compared. For a line near 90 cm⁻¹ that pressure softens fast, they were −5.9 and −4.4.", "Polar modes are taken at their transverse frequencies.", "The vibrations are calculated without spin–orbit coupling, which can shift them with such heavy atoms.", "The remaining notes are on the crystal's structure and ground state.", "The ground state's two gaps alone don't show whether spin–orbit coupling has inverted the bands.", "Without spin–orbit coupling, the gap in r²SCAN+rVV10 of a compound of Pb, Bi or Po can be far wider than the real one, as it is in PbTe and Bi₂Te₃.", "With spin–orbit coupling a gap in r²SCAN+rVV10 is usually too narrow, unless the bands are inverted, so it needn't be nearer the real one than the gap without."], "values": {"highest_mode_slope_cm-1_per_GPa": 15.1, "highest_mode_gruneisen_parameter": 1.47, "least_gruneisen_parameter_of_modes_from_50_cm-1": 0.7, "modes": [{"frequency_cm-1": 50, "symmetry": "Ag", "allowed_in": "Raman", "gruneisen_parameter": 1.9, "slope_cm-1_per_GPa": 2.8, "kinetic_energy_and_motion": "Bi 91%"}, {"frequency_cm-1": 67, "symmetry": "Au", "allowed_in": "neither Raman nor infrared", "gruneisen_parameter": 1.2, "slope_cm-1_per_GPa": 2.4, "kinetic_energy_and_motion": "Bi 99%"}, {"frequency_cm-1": 67, "symmetry": "B1g", "allowed_in": "Raman", "gruneisen_parameter": 0.9, "slope_cm-1_per_GPa": 1.8, "kinetic_energy_and_motion": "Bi 95%"}, {"frequency_cm-1": 67, "symmetry": "B3g", "allowed_in": "Raman", "gruneisen_parameter": 1.0, "slope_cm-1_per_GPa": 2.0, "kinetic_energy_and_motion": "Bi 98%"}, {"frequency_cm-1": 67, "symmetry": "B1u", "allowed_in": "infrared", "gruneisen_parameter": 0.9, "slope_cm-1_per_GPa": 1.9, "kinetic_energy_and_motion": "Bi 97%"}, {"frequency_cm-1": 68, "symmetry": "Ag", "allowed_in": "Raman", "gruneisen_parameter": 0.7, "slope_cm-1_per_GPa": 1.4, "kinetic_energy_and_motion": "Bi 95%"}, {"frequency_cm-1": 76, "symmetry": "B2g", "allowed_in": "Raman", "gruneisen_parameter": 0.9, "slope_cm-1_per_GPa": 2.1, "kinetic_energy_and_motion": "Bi 98%"}, {"frequency_cm-1": 77, "symmetry": "B3u", "allowed_in": "infrared", "gruneisen_parameter": 1.5, "slope_cm-1_per_GPa": 3.4, "kinetic_energy_and_motion": "Bi 92%"}, {"frequency_cm-1": 82, "symmetry": "B2g", "allowed_in": "Raman", "gruneisen_parameter": 0.9, "slope_cm-1_per_GPa": 2.0, "kinetic_energy_and_motion": "Bi 98%"}, {"frequency_cm-1": 128, "symmetry": "B3u", "allowed_in": "infrared", "gruneisen_parameter": 1.5, "slope_cm-1_per_GPa": 5.7, "kinetic_energy_and_motion": "Ca 91%"}, {"frequency_cm-1": 130, "symmetry": "Ag", "allowed_in": "Raman", "gruneisen_parameter": 1.4, "slope_cm-1_per_GPa": 5.2, "kinetic_energy_and_motion": "Ca 92%"}, {"frequency_cm-1": 133, "symmetry": "B1u", "allowed_in": "infrared", "gruneisen_parameter": 1.7, "slope_cm-1_per_GPa": 6.5, "kinetic_energy_and_motion": "Ca 80%, Bi 19%"}, {"frequency_cm-1": 134, "symmetry": "Au", "allowed_in": "neither Raman nor infrared", "gruneisen_parameter": 1.5, "slope_cm-1_per_GPa": 6.0, "kinetic_energy_and_motion": "Ca 99%"}, {"frequency_cm-1": 139, "symmetry": "B3u", "allowed_in": "infrared", "gruneisen_parameter": 1.3, "slope_cm-1_per_GPa": 5.4, "kinetic_energy_and_motion": "Ca 79%, Bi 18%"}, {"frequency_cm-1": 140, "symmetry": "B1g", "allowed_in": "Raman", "gruneisen_parameter": 1.4, "slope_cm-1_per_GPa": 5.7, "kinetic_energy_and_motion": "Ca 92%"}, {"frequency_cm-1": 141, "symmetry": "B3g", "allowed_in": "Raman", "gruneisen_parameter": 1.3, "slope_cm-1_per_GPa": 5.4, "kinetic_energy_and_motion": "Ca 98%"}, {"frequency_cm-1": 143, "symmetry": "Ag", "allowed_in": "Raman", "gruneisen_parameter": 0.8, "slope_cm-1_per_GPa": 3.1, "kinetic_energy_and_motion": "Ca 85%"}, {"frequency_cm-1": 146, "symmetry": "B2u", "allowed_in": "infrared", "gruneisen_parameter": 1.5, "slope_cm-1_per_GPa": 6.4, "kinetic_energy_and_motion": "Ca 83%, Bi 17%"}, {"frequency_cm-1": 160, "symmetry": "B2g", "allowed_in": "Raman", "gruneisen_parameter": 1.7, "slope_cm-1_per_GPa": 7.9, "kinetic_energy_and_motion": "Ca 97%"}, {"frequency_cm-1": 175, "symmetry": "B2g", "allowed_in": "Raman", "gruneisen_parameter": 1.07, "slope_cm-1_per_GPa": 5.5, "kinetic_energy_and_motion": "Ca 89%"}, {"frequency_cm-1": 194, "symmetry": "B1u", "allowed_in": "infrared", "gruneisen_parameter": 1.37, "slope_cm-1_per_GPa": 7.8, "kinetic_energy_and_motion": "Ca 74%, Li 24%"}, {"frequency_cm-1": 245, "symmetry": "B3u", "allowed_in": "infrared", "gruneisen_parameter": 1.1, "slope_cm-1_per_GPa": 7.9, "kinetic_energy_and_motion": "Li 94%; stretches Li–Bi"}, {"frequency_cm-1": 249, "symmetry": "B2g", "allowed_in": "Raman", "gruneisen_parameter": 0.74, "slope_cm-1_per_GPa": 5.4, "kinetic_energy_and_motion": "Li 94%; stretches Li–Bi"}, {"frequency_cm-1": 257, "symmetry": "Ag", "allowed_in": "Raman", "gruneisen_parameter": 0.92, "slope_cm-1_per_GPa": 6.9, "kinetic_energy_and_motion": "Li 89%; stretches Li–Bi"}, {"frequency_cm-1": 273, "symmetry": "B1u", "allowed_in": "infrared", "gruneisen_parameter": 0.74, "slope_cm-1_per_GPa": 5.9, "kinetic_energy_and_motion": "Li 75%, Ca 25%; stretches Li–Bi"}, {"frequency_cm-1": 333, "symmetry": "Ag", "allowed_in": "Raman", "gruneisen_parameter": 1.58, "slope_cm-1_per_GPa": 15.4, "kinetic_energy_and_motion": "Li 98%; stretches Li–Bi"}, {"frequency_cm-1": 333, "symmetry": "Au", "allowed_in": "neither Raman nor infrared", "gruneisen_parameter": 1.81, "slope_cm-1_per_GPa": 17.6, "kinetic_energy_and_motion": "Li 98%; stretches Li–Bi"}, {"frequency_cm-1": 337, "symmetry": "B2u", "allowed_in": "infrared", "gruneisen_parameter": 1.71, "slope_cm-1_per_GPa": 16.9, "kinetic_energy_and_motion": "Li 97%; stretches Li–Bi"}, {"frequency_cm-1": 338, "symmetry": "B1g", "allowed_in": "Raman", "gruneisen_parameter": 1.69, "slope_cm-1_per_GPa": 16.7, "kinetic_energy_and_motion": "Li 96%; stretches Li–Bi"}, {"frequency_cm-1": 339, "symmetry": "B3g", "allowed_in": "Raman", "gruneisen_parameter": 1.56, "slope_cm-1_per_GPa": 15.4, "kinetic_energy_and_motion": "Li 98%; stretches Li–Bi"}, {"frequency_cm-1": 342, "symmetry": "B1u", "allowed_in": "infrared", "gruneisen_parameter": 1.47, "slope_cm-1_per_GPa": 14.7, "kinetic_energy_and_motion": "Li 96%; stretches Li–Bi"}, {"frequency_cm-1": 345, "symmetry": "B3u", "allowed_in": "infrared", "gruneisen_parameter": 1.48, "slope_cm-1_per_GPa": 14.9, "kinetic_energy_and_motion": "Li 98%; stretches Li–Bi"}, {"frequency_cm-1": 352, "symmetry": "B2g", "allowed_in": "Raman", "gruneisen_parameter": 1.47, "slope_cm-1_per_GPa": 15.1, "kinetic_energy_and_motion": "Li 94%; stretches Li–Bi"}], "bulk_modulus_GPa": 34, "percent_change_of_axes_for_1_percent_of_volume": {"a": 0.33, "b": 0.15, "c": 0.52}}, "structure": {"cell": {"a": 7.752, "b": 4.698, "c": 8.441}, "sites": [["Li", "4c", 0.1513, 0.25, 0.072], ["Ca", "4c", 0.0105, 0.25, 0.7026], ["Bi", "4c", 0.2679, 0.25, 0.4001]], "relaxed_in": "r²SCAN+rVV10", "starting_structure": "a calculated one from the Materials Project"}, "ground_state": {"method": "r²SCAN+rVV10", "program": "dft", "energy_above_hull_meV_per_atom": 0, "magnetic_order": "none"}, "notes_on_the_results": {"notes": ["A separate calculation of its harmonic spectrum, by frozen waves, found no imaginary mode at its own wavevectors."]}, "run_times": {"this_property": ["r²SCAN+rVV10 relaxation in a fixed cell, 6 runs (12 atoms, 128 k-points): from 10 s (2 steps) to 14 s (4 steps) on 16 vCPUs (AMD EPYC), summing to 71 s.", "r²SCAN+rVV10 finite-difference Γ-point phonons with their ground state, 4 runs (12 atoms): from 96 s (90 k-points) to 5.4 min (320 k-points) on 16 vCPUs, summing to 14 min.", "Together these used 4.1 vCPU-hours."]}}